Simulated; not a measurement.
{"material": "amorphous Al₃₇In₃₆Zn₂₇ oxide", "family": "amorphous oxide semiconductors", "design": {"base": "In", "second": "Zn", "second_percent": 27, "third": "Al", "third_percent": 37, "fourth": null, "fourth_percent": 0}, "nominal_atomic_percent": {"Al": 15.64, "In": 15.22, "O": 57.72, "Zn": 11.42}, "method": "One cell of this glass, which learned potentials quenched from the melt and DFT then relaxed. One cell's values scatter about the glass's. Springs kept the hot anions from pairing. So fast a quench leaves more disorder than a real glass has, and the composition may really crystallise or unmix. VASP then calculated the cells in r²SCAN+rVV10 at one k-point, without spin. A cell counts as relaxed if no force is over 0.15 eV/Å. A learned potential proposes how the ions follow a strain or a field, and directions in which it slides are pinned. That can leave one cell's modulus a fifth too high. The moduli are Voigt's averages, an upper bound. Neighbours are counted within 1.32 times the cation's usual distance to its three nearest anions, and their means are over the cations. The mean bond length averages each kind of bond's median. The formation energy is from the elements' crystals and molecules, whose runs had their own cutoff and k-meshes, with no correction. The electrons' responses are plain r²SCAN's. The spectrum is of independent electrons on a finer mesh, with the empty bands raised by HSE06's shift. Tauc's line is fitted where α is 30,000 to 200,000 per cm, and no gap is given where it ends well below the cells' lowest transitions. The index is at 633 nm, from ε∞ in a finite field, with that spectrum's dispersion.", "check_against_measurements": {"summary": "Against measurements on dense films and bulk glasses of oxides and oxynitrides, this method's mean error, and its root-mean-square error in a change, were: density 1% low and 5% (45 cases); Young's modulus 18% low and 21% (29 cases); index 1% high and 3% (34 cases); dielectric constant κ 3% low and 37% (76 cases); Tauc gap 13% low and 23% (31 cases, and 1 with no value). Over amorphous materials of all sorts, they were 1% high and 2% for 50 bond lengths, and 1% high and 13% for 53 coordination numbers. No formation energy or thermal conductivity was compared.", "properties": {"density": {"bar": "met", "least_change_taken_as_resolved": "12%"}, "Young's modulus": {"bar": "missed, with an error in a change of 21% (23% among films), against a bar of 11% and 64% for predicting no change", "least_change_taken_as_resolved": "26%"}, "refractive index": {"bar": "missed, with an error in a change of 4.1% among films, against a bar of 3.5% and 19% for predicting no change", "least_change_taken_as_resolved": "7%"}, "dielectric constant κ": {"bar": "missed, with an error in a change of 37% (45% among films), against a bar of 15% and 90% for predicting no change", "least_change_taken_as_resolved": "57%"}, "mean bond length": {"bar": "missed, with an error in a change of 2.7% among films, against a bar of 2% and 22% for predicting no change", "least_change_taken_as_resolved": "4%"}, "mean coordination number": {"bar": "missed, with an error in a change of 13% (15% among films), against a bar of 10% and 69% for predicting no change", "least_change_taken_as_resolved": "17%"}}}, "atoms_in_the_cell": {"Al": 16, "In": 16, "O": 59, "Zn": 11}, "density_g_per_cm3": 5.27, "youngs_modulus_gpa": 107.923, "mean_coordination": 4.767, "mean_bond_length_angstrom": 1.998, "formation_energy_ev_per_atom": -2.268, "bulk_modulus_gpa": 98.076, "shear_modulus_gpa": 40.985, "failures": [], "structure_from_the_learned_potential": {"cubic_cell_side_angstrom": 10.764, "positions_angstrom": {"Al": [[0.772, 4.438, 3.927], [10.28, 1.966, 2.473], [8.956, 5.949, 4.88], [3.932, 2.822, 1.393], [0.949, 7.546, 10.3], [8.887, 2.302, 0.007], [4.997, 2.145, 6.231], [6.235, 4.077, 0.615], [10.304, 9.917, 3.881], [8.953, 8.246, 10.575], [5.454, 10.482, 4.952], [3.1, 5.23, 3.377], [5.413, 7.393, 4.545], [7.605, 6.791, 2.236], [6.304, 4.984, 6.047], [3.256, 9.873, 9.984]], "In": [[10.641, 8.235, 6.783], [6.781, 1.801, 2.932], [7.606, 2.886, 8.183], [8.103, 0.383, 6.162], [2.516, 8.243, 4.873], [7.342, 7.965, 7.364], [3.54, 6.269, 0.475], [4.172, 9.691, 2.234], [5.984, 8.417, 10.493], [0.08, 7.329, 2.488], [8.746, 5.415, 10.335], [2.908, 4.494, 6.432], [3.856, 3.27, 9.21], [2.395, 0.481, 7.128], [0.495, 10.163, 1.131], [2.363, 1.096, 3.985]], "O": [[3.811, 10.495, 8.459], [8.965, 2.271, 6.567], [4.691, 10.143, 0.268], [1.424, 5.943, 3.234], [6.762, 7.648, 3.485], [3.571, 1.438, 2.403], [0.529, 7.175, 8.546], [0.7, 1.047, 8.377], [8.703, 10.27, 4.417], [6.407, 1.43, 5.039], [5.076, 5.064, 10.425], [9.134, 9.644, 7.337], [5.988, 6.712, 6.049], [7.613, 4.798, 4.932], [3.51, 5.176, 8.343], [4.076, 6.494, 3.919], [3.334, 4.538, 1.811], [7.545, 3.6, 10.225], [10.234, 4.711, 4.995], [8.16, 7.24, 9.328], [5.63, 3.339, 2.134], [7.632, 1.422, 1.026], [6.814, 4.75, 7.727], [1.076, 3.999, 7.429], [5.538, 7.717, 8.585], [8.789, 1.534, 9.205], [6.933, 10.049, 9.537], [10.047, 6.93, 0.396], [7.306, 5.453, 1.192], [2.415, 3.966, 4.461], [0.364, 0.56, 3.138], [8.8, 2.322, 3.306], [10.349, 1.441, 0.768], [10.044, 3.823, 10.621], [5.985, 10.483, 3.134], [9.085, 6.468, 3.183], [6.455, 9.824, 6.382], [10.234, 9.354, 10.152], [9.783, 9.21, 2.323], [0.517, 3.395, 2.554], [7.678, 8.245, 1.085], [5.06, 2.424, 10.676], [1.622, 5.804, 10.567], [2.045, 0.048, 0.007], [8.946, 7.095, 6.205], [2.473, 9.737, 3.358], [6.06, 1.666, 7.614], [2.468, 6.644, 6.243], [1.424, 8.208, 1.164], [4.716, 7.725, 1.296], [3.493, 2.443, 7.346], [1.834, 9.196, 6.759], [2.46, 2.953, 0.018], [4.041, 0.743, 5.472], [0.309, 8.48, 4.593], [4.59, 8.922, 4.747], [2.726, 8.166, 9.716], [4.982, 3.878, 5.762], [1.171, 1.337, 5.632]], "Zn": [[2.703, 7.671, 7.852], [5.691, 10.526, 8.115], [6.226, 0.76, 10.649], [9.818, 10.733, 8.819], [1.198, 1.667, 10.109], [1.026, 4.15, 0.764], [8.825, 3.276, 4.925], [0.164, 2.403, 7.0], [5.382, 5.815, 8.613], [1.193, 5.332, 8.669], [7.672, 9.392, 2.959]]}}, "structure_relaxed_by_dft": {"cubic_cell_side_angstrom": 10.74, "positions_angstrom": {"Al": [[0.771, 4.424, 3.919], [10.247, 1.965, 2.458], [8.941, 5.934, 4.877], [3.918, 2.814, 1.371], [0.934, 7.549, 10.273], [8.862, 2.28, 10.737], [4.973, 2.147, 6.207], [6.228, 4.083, 0.617], [10.276, 9.902, 3.891], [8.931, 8.234, 10.541], [5.439, 10.462, 4.938], [3.109, 5.194, 3.371], [5.409, 7.381, 4.53], [7.604, 6.774, 2.24], [6.286, 4.988, 6.027], [3.254, 9.853, 9.961]], "In": [[10.628, 8.195, 6.782], [6.751, 1.797, 2.928], [7.584, 2.885, 8.16], [8.089, 0.38, 6.172], [2.504, 8.231, 4.863], [7.324, 7.951, 7.354], [3.523, 6.27, 0.475], [4.154, 9.67, 2.223], [5.962, 8.384, 10.472], [0.093, 7.309, 2.487], [8.742, 5.396, 10.3], [2.887, 4.496, 6.418], [3.856, 3.23, 9.163], [2.376, 0.477, 7.105], [0.526, 10.141, 1.163], [2.348, 1.117, 3.973]], "O": [[3.796, 10.478, 8.436], [8.935, 2.274, 6.552], [4.691, 10.128, 0.259], [1.44, 5.931, 3.248], [6.771, 7.64, 3.491], [3.557, 1.43, 2.388], [0.527, 7.159, 8.527], [0.702, 1.042, 8.355], [8.677, 10.288, 4.41], [6.382, 1.436, 5.042], [5.081, 5.093, 10.421], [9.117, 9.61, 7.323], [5.981, 6.717, 6.046], [7.587, 4.794, 4.904], [3.493, 5.147, 8.34], [4.104, 6.434, 3.922], [3.314, 4.524, 1.79], [7.529, 3.584, 10.199], [10.216, 4.696, 4.997], [8.134, 7.222, 9.298], [5.61, 3.335, 2.127], [7.618, 1.399, 1.026], [6.805, 4.751, 7.703], [1.045, 4.014, 7.396], [5.495, 7.716, 8.553], [8.759, 1.512, 9.167], [6.943, 9.998, 9.506], [10.02, 6.916, 0.394], [7.322, 5.429, 1.201], [2.409, 3.924, 4.446], [0.354, 0.568, 3.133], [8.764, 2.341, 3.269], [10.323, 1.419, 0.759], [10.026, 3.798, 10.601], [5.966, 10.467, 3.125], [9.085, 6.446, 3.182], [6.437, 9.799, 6.363], [10.256, 9.308, 10.139], [9.766, 9.191, 2.329], [0.519, 3.382, 2.546], [7.663, 8.226, 1.082], [5.058, 2.433, 10.64], [1.607, 5.803, 10.553], [2.052, 0.051, 0.017], [8.927, 7.064, 6.213], [2.446, 9.723, 3.344], [6.002, 1.686, 7.625], [2.471, 6.629, 6.23], [1.443, 8.182, 1.171], [4.7, 7.715, 1.311], [3.449, 2.437, 7.299], [1.84, 9.172, 6.752], [2.464, 2.939, 0.004], [4.019, 0.742, 5.449], [0.301, 8.46, 4.6], [4.57, 8.904, 4.72], [2.728, 8.148, 9.705], [4.96, 3.884, 5.753], [1.128, 1.308, 5.611]], "Zn": [[2.744, 7.664, 7.835], [5.677, 10.495, 8.099], [6.214, 0.75, 10.618], [9.816, 10.693, 8.808], [1.179, 1.667, 10.092], [1.038, 4.144, 0.761], [8.801, 3.263, 4.904], [0.153, 2.405, 6.984], [5.365, 5.807, 8.597], [1.201, 5.318, 8.665], [7.663, 9.392, 2.93]]}}, "run_times": ["melt and quench on the learned potential PET-MAD-S 1.6 (with VASP's single points, to correct its pressure), 6 runs (97 to 102 atoms): 2,310 to 3,654 s each on 16 vCPUs (AMD EPYC).", "r²SCAN+rVV10 relaxation in VASP, 6 runs (97 to 102 atoms): 656 to 2,812 s each on 16 vCPUs (AMD EPYC).", "r²SCAN response to a field in VASP, 4 runs (97 atoms): 1,846 to 2,974 s each on 16 vCPUs (AMD EPYC).", "r²SCAN+rVV10 force constants in VASP, 4 runs (97 atoms): 1,176 to 1,329 s each on 16 vCPUs (AMD EPYC, Intel Xeon).", "r²SCAN+rVV10 elastic constants in VASP, 6 runs (97 to 102 atoms): 2,099 to 5,321 s each on 16 vCPUs (AMD EPYC, Intel Xeon).", "HSE06 levels in VASP, 4 runs (97 atoms): 213 to 468 s each on 16 vCPUs (AMD EPYC).", "r²SCAN optical spectrum in VASP, 4 runs (97 atoms): 892 to 2,431 s each on 16 vCPUs (AMD EPYC, Intel Xeon)."]}